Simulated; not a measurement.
{"formula": "CaFe2(P2O7)2", "space_group": "P-1", "property": "surface energy and band edges", "of": {"face": "(0 1 -1)", "terminations": ["O, with O at 0.41 Å and O at 0.54 Å beneath it as cut", "2 O, with O at 0.34 Å beneath it as cut"]}, "method": {"name": "r²SCAN+U (U = 2.5 eV on Fe) on a slab, with HSE06 for the band edges that are marked so", "program": "dft", "known_error": "Magnets with a gap are untested, and on ten faces of other crystals ionisation energies were on average 0.8 eV too low in r²SCAN and 0.4 eV off in HSE06, and up to 1.7 and 1.1 too low. No slab in those tests had a U."}, "notes": ["The cut parts groups that share a corner in the crystal, and leaves the bridging O on only one of them. Such a face may bond again in a way that wasn't found, and lie much lower.", "The slab was started in the crystal's magnetic order, and no other was tried at the face.", "The band edges are the crystal's own, and leave out the face's states in the gap, which either side may hold.", "The moments are sizes, for each element's outermost atoms, however deep those lie. Each is within a sphere whose radius is about 0.4 of its atom's shortest bond, so a change in that bond at the face changes the value by that alone.", "The cut parts a slightly buckled plane of atoms, and a face that ends in the whole plane can have very different values.", "The cut breaks 6.1 Ca–O (2.39 to 2.59 Å), 4.0 Fe–O (1.94 Å) and 4.0 P–O (1.54 to 1.60 Å) bonds per nm², for the two new faces together.", "The slab's two sides differ, so its energy and stress are their means, and any pair of numbers is in the order of the terminations.", "With a U, the d or f electrons at a face may have several states, and no other was sought.", "The slab is bare and stoichiometric. A learned potential (PET-OMat) chose its cut and starting positions, from which r²SCAN+U relaxed it, with its middle held. A reconstruction may have been missed.", "The remaining notes are on the crystal's structure and ground state.", "In our tests on oxides, the gap in r²SCAN with a U missed measured ones by 0.5 eV on average, and was about as often too wide as too narrow.", "r²SCAN+U can choose the wrong magnetic order, or give one to a crystal that really has none."], "caution": "Some of these results are doubtful; see the notes after them.", "structure": {"cell": {"a": 4.794, "b": 7.06, "c": 7.817, "alpha": 89.41, "beta": 88.05, "gamma": 72.41}, "sites": [["Ca", "1a", 0, 0, 0], ["Fe", "1b", 0, 0, 0.5], ["Fe", "1e", 0.5, 0.5, 0], ["P", "2i", 0.0408, 0.3802, 0.2452], ["P", "2i", 0.3852, 0.2189, 0.7112], ["O", "2i", 0.0912, 0.2039, 0.3612], ["O", "2i", 0.1014, 0.6604, 0.9191], ["O", "2i", 0.1842, 0.0863, 0.7224], ["O", "2i", 0.1885, 0.438, 0.6615], ["O", "2i", 0.3188, 0.4331, 0.2076], ["O", "2i", 0.385, 0.8276, 0.4295], ["O", "2i", 0.5071, 0.2289, 0.8902]], "relaxed_in": "r²SCAN+U (U = 2.5 eV on Fe)", "starting_structure": "a guess, made by putting other elements into another crystal's structure, and relaxing or resizing it with learned potentials", "slab": {"atoms": 84, "thickness_A": 20.4, "surface_cell": {"a": 4.79, "b": 10.59, "gamma": 103.1}}}, "values": {"mean_surface_energy_J_per_m2": 0.81, "ionisation_energy_eV": [7.84, 8.3], "electron_affinity_eV": [5.12, 5.58], "ionisation_energy_hse06_eV": [8.64, 9.14], "electron_affinity_hse06_eV": [4.84, 5.34], "filled_surface_states_above_valence_top_eV": 0.28, "empty_surface_states_below_conduction_bottom_eV": 0.24, "mean_tensile_surface_stress_averaged_over_directions_N_per_m": 1.3, "outer_atoms_move_out_from_slab_middle_A": [{"O": -0.59}, {"O": {"least": -0.42, "greatest": -0.02}}], "moment_within_spheres_of_topmost_atoms_μB": [{"Fe": 3.87}, {"Fe": 4.04}], "their_moment_within_spheres_in_the_crystal_μB": [{"Fe": 4.03}, {"Fe": 4.03}]}, "ground_state": {"method": "r²SCAN+U", "program": "dft", "energy_above_hull_meV_per_atom": 0, "magnetic_order": "ferrimagnetic"}, "notes_on_the_results": {"notes": ["Relaxing forms new P–O bonds of 1.45 Å in place of severed ones.", "It moves O atoms by up to 2.7 Å, so the values are of a face that has rearranged, and may no longer end as it was cut.", "The remaining notes are on the crystal's structure and ground state.", "Its opposed Fe moments are equal, as in an antiferromagnet, and it counts as ferrimagnetic only because no symmetry relates their sites."]}, "run_times": {"this_property": ["The learned potential PET-OMat, first guess at the structure, which DFT may not use (21 atoms): 10 s on 4 vCPUs (AMD EPYC).", "The learned potential PET-OMat, screening and relaxations of candidate slabs, 4 runs (at most 96 atoms): from 3.2 min (1 face) to 16 min (14 faces) on 16 vCPUs (AMD EPYC), summing to 29 min.", "r²SCAN+U relaxation in a fixed cell, 7 runs (spin-polarised, cell with vacuum): from 1.7 min (63 atoms, 8 k-points, 9 steps) to 3.6 min (84 atoms, 6 k-points, 14 steps) on 16 vCPUs (AMD EPYC), summing to 18 min.", "r²SCAN+U single point, 19 runs (spin-polarised): from 9 s (21 atoms, 54 k-points) to 16 min (84 atoms, 72 k-points, cell with vacuum) on 16 vCPUs (AMD EPYC), summing to 36 min.", "r²SCAN+U single point with band energies, 4 runs (spin-polarised): from 7 s (21 atoms, 30 k-points, bands at 1 k-point) to 4.2 min (126 atoms, 6 k-points, bands at 17 k-points, cell with vacuum) on 16 vCPUs (AMD EPYC), summing to 11 min.", "HSE06 single point with band energies (21 atoms, 30 k-points, bands at 5 k-points, spin-polarised): 43 s on 16 vCPUs (AMD EPYC).", "HSE06 single point, 3 runs (spin-polarised, cell with vacuum): from 2.2 min (84 atoms, 2 k-points) to 3.9 min (84 atoms, 4 k-points) on 16 vCPUs (AMD EPYC), summing to 9.8 min.", "Together these used 28 vCPU-hours.", "These runs were for 5 cuts of its faces together."]}}